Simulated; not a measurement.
{"formula": "Ni7GaAs2", "space_group": "I4/mmm", "property": "optical response and colour of a metal", "method": {"name": "r²SCAN", "program": "dft", "known_error": "In our tests on 21 metals, its reflectance near 633 nm missed the measured one by 4 percentage points in the median, but by 19 to 28 in copper, TiN and AuAl₂, and in an earlier test by 38 in VN."}, "notes": ["The spectrum is that of independent particles, without local fields or spin–orbit coupling. The free electrons' damping isn't calculated, but taken as 0.1 eV. The transitions between bands are smeared by 0.1 eV, and their lifetimes, which would smooth peaks and dips, are left out.", "A reflectance is a flat surface's at normal incidence, and the colour is that of its mirror reflection in daylight. They and ε are means over polarisations. The film is free-standing and has that mean ε, and the sunlight is AM1.5G. The sphere is far smaller than the wavelength, and a value for a range is a mean over photon energy.", "The lowest plasmon is taken as the first energy at which ε₁ rises through zero with an ε₂ under 2, or under 5 if that zero is sharp. The strongest peak of energy loss can lie far higher. Over 8 eV ε₁ often grazes zero, so the plasmon can be many eV wide, and another zero could have counted. Its energy hasn't been tested against measurement."], "values": {"unscreened_plasma_energy_of_free_electrons_eV": 4.18, "least_unscreened_plasma_energy_over_polarisations_eV": 3.98, "polarisation_of_plasmon_and_onset": "along c", "lowest_plasmon_eV": 18.9, "interband_onset_eV": null, "reflectance_percent": {"450 nm": 48, "550 nm": 62, "633 nm": 64, "650 nm": 64}, "permittivity_at_633_nm": {"ε1": -9.1, "ε2": 19}, "interband_ε2": {"0.5 eV": 56, "0.75 eV": 46, "1 eV": 63, "1.25 eV": 42, "1.5 eV": 30, "2 eV": 18, "3 eV": 9.7, "5 eV": 6.2}, "plasmonic_quality_−ε1/ε2_at_633_nm": 0.48, "colour_CIELAB": {"L*": 83, "a*": -2, "b*": 11, "C*": 11}, "sunlight_absorbed_by_an_opaque_piece_percent": 36, "daylight_through_a_10_nm_film_percent": 27, "width_of_hyperbolic_range_eV": 0.0, "absorption_of_a_small_sphere_in_water_um2_per_um3": {"400 to 700 nm": 21, "700 to 1350 nm": 3.7}, "mean_interband_ε2_from_800_to_2500_nm": 47}, "structure": {"cell": {"a": 3.63, "c": 18.693}, "sites": [["Ni", "2a", 0, 0, 0], ["Ni", "4d", 0, 0.5, 0.25], ["Ni", "8g", 0, 0.5, 0.0919], ["Ga", "2b", 0, 0, 0.5], ["As", "4e", 0, 0, 0.1696]], "relaxed_in": "r²SCAN", "starting_structure": "a calculated one from the Alexandria database"}, "ground_state": {"method": "r²SCAN", "program": "dft", "energy_above_hull_meV_per_atom": 23, "magnetic_order": "none"}, "notes_on_the_results": {"notes": ["The free electrons' plasma energy is 4.18 eV (4.0 across c and 4.6 along c). The plasmon is given for light polarised along c, where the crystal conducts best. That polarisation's ε₁ first rises through zero at 0.69 eV, but with an ε₂ of 59 that is too damped to count as a plasmon. The lowest zero that is sharp, or has little loss, is the plasmon at 18.90 eV.", "Up to 8 eV, the mean ε₂ of the transitions between bands has a local peak of 65 at 1.0 eV. For light polarised along c, the ε₂ of the transitions between bands is already over 1 at 0.3 eV, the lowest energy that is looked at, so no onset is given. A clear window, in which it stays under 1 just above the plasmon, is looked for only where the plasmon lies under 5 eV.", "At 633 nm, depending on the polarisation, it reflects 62% across c and 67% along c, a contrast of 5 points.", "The absorption of a small sphere of it in water has no strong, clear peak between 0.5 and 5 eV, but rises to 68 μm² per μm³ by 5 eV. The sphere's plasmon needs ε₁ near −3.5 and a small ε₂.", "From 3.94 eV to 5.13 eV, ε₁ is negative for one polarisation and positive for another, and that is the widest of several such stretches. But to count as hyperbolic it has to be larger in size than ε₂ in both, and no such range is 0.05 eV wide. Within that stretch it comes nearest at 4.64 eV, where ε is 1.2 + 7.1i across c and −2.6 + 5.9i along c."]}, "run_times": {"this_property": ["r²SCAN single point with independent-particle optics (10 atoms, 576 k-points, 75 empty bands, k·p interpolation between the k-points): 19 min on 4 vCPUs (Intel Xeon 6975P-C)."]}}